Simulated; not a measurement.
{"formula": "YV2Ru2", "space_group": "I4/mmm", "property": "optical response and colour of a metal", "method": {"name": "r²SCAN", "program": "dft", "known_error": "In our tests on 21 metals, its reflectance near 633 nm missed the measured one by 4 percentage points in the median, but by 19 to 28 in copper, TiN and AuAl₂, and in an earlier test by 38 in VN."}, "notes": ["The spectrum is that of independent particles, without local fields or spin–orbit coupling. The free electrons' damping isn't calculated, but taken as 0.1 eV. The transitions between bands are smeared by 0.1 eV, and their lifetimes, which would smooth peaks and dips, are left out.", "A reflectance is a flat surface's at normal incidence, and the colour is that of its mirror reflection in daylight. They and ε are means over polarisations. The film is free-standing and has that mean ε, and the sunlight is AM1.5G. The sphere is far smaller than the wavelength, and a value for a range is a mean over photon energy. The dip is the lowest clear local minimum from 390 to 750 nm, and its place is only rough.", "These are the figures of the magnetic order that is given, and can change much with that order. The plasma energy and colour can be far off if the moments are false.", "The lowest plasmon is taken as the first energy at which ε₁ rises through zero with an ε₂ under 2, or under 5 if that zero is sharp. The strongest peak of energy loss can lie far higher. Over 8 eV ε₁ often grazes zero, so the plasmon can be many eV wide, and another zero could have counted. Its energy hasn't been tested against measurement."], "caution": "The crystal's structure or ground state is in some doubt; see the notes after the results.", "values": {"unscreened_plasma_energy_of_free_electrons_eV": 3.01, "least_unscreened_plasma_energy_over_polarisations_eV": 2.85, "polarisation_of_plasmon_and_onset": "none, as they are those of the mean ε", "lowest_plasmon_eV": 12.96, "interband_onset_eV": null, "reflectance_percent": {"450 nm": 53, "550 nm": 49, "633 nm": 49, "650 nm": 49}, "permittivity_at_633_nm": {"ε1": 8.0, "ε2": 19}, "dip_in_reflectance": {"wavelength_nm": 630, "reflectance_percent": 49}, "interband_ε2": {"0.5 eV": 102, "0.75 eV": 47, "1 eV": 28, "1.25 eV": 25, "1.5 eV": 24, "2 eV": 19, "3 eV": 23, "5 eV": 12}, "colour_CIELAB": {"L*": 76, "a*": 1, "b*": -3, "C*": 4}, "sunlight_absorbed_by_an_opaque_piece_percent": 45, "daylight_through_a_10_nm_film_percent": 21, "width_of_hyperbolic_range_eV": 0.0, "absorption_of_a_small_sphere_in_water_um2_per_um3": {"400 to 700 nm": 9.5, "700 to 1350 nm": 5.3}, "mean_interband_ε2_from_800_to_2500_nm": 38}, "structure": {"cell": {"a": 4.129, "c": 10.312}, "sites": [["Y", "2a", 0, 0, 0], ["V", "4d", 0, 0.5, 0.25], ["Ru", "4e", 0, 0, 0.3746]], "relaxed_in": "r²SCAN", "starting_structure": "a calculated one from the Alexandria database"}, "ground_state": {"method": "r²SCAN", "program": "dft", "energy_above_hull_meV_per_atom": 74, "magnetic_order": "antiferromagnetic", "kind_of_order_is_decided_in_this_method": false}, "notes_on_the_results": {"notes": ["The free electrons' plasma energy is 3.01 eV (3.1 across c and 2.9 along c). The mean ε₁ first rises through zero at 0.27 eV, but with an ε₂ of 168 that is too damped to count as a plasmon. The lowest zero that is sharp, or has little loss, is the plasmon at 12.96 eV.", "Up to 8 eV, the mean ε₂ of the transitions between bands has a local peak of 25 at 2.6 eV. It is already over 1 at 0.3 eV, the lowest energy that is looked at, so no onset is given. A clear window, in which it stays under 1 just above the plasmon, is looked for only where the plasmon lies under 5 eV.", "At 633 nm, depending on the polarisation, it reflects 47% across c and 53% along c, a contrast of 6 points.", "The absorption of a small sphere of it in water has no strong, clear peak between 0.5 and 5 eV, but rises to 37 μm² per μm³ by 5 eV. The sphere's plasmon needs ε₁ near −3.5 and a small ε₂.", "From 3.69 eV to 3.80 eV, ε₁ is negative for one polarisation and positive for another. But to count as hyperbolic it has to be larger in size than ε₂ in both, and no such range is 0.05 eV wide. Within that stretch it comes nearest at 3.76 eV, where ε is −2.7 + 26i across c and 0.22 + 19i along c.", "The remaining notes are on the crystal's structure and ground state.", "The magnetic order is undecided, since the lowest states are too close to rank with confidence. DFT often gives a metal weak moments that the real one lacks, so this one's may not be real."]}, "run_times": {"this_property": ["r²SCAN single point with independent-particle optics (5 atoms, 972 k-points, 486-point k-mesh for the optics, 87 bands, k·p interpolation between the k-points, spin-polarised): 92 s on 4 vCPUs (AMD EPYC)."]}}